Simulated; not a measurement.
{"formula": "C2H3KN10O3", "space_group": "P2_1/c", "property": "refractive index and optical absorption", "method": {"name": "r²SCAN+rVV10 by independent particles, moved to HSE06's gap, without excitons, local fields, phonons or spin–orbit coupling", "program": "dft", "known_error": "In our tests on 54 crystals with direct gaps over 1.2 eV, it missed the refractive index measured below the gap by 3% on average, while Abbe numbers were about a quarter too high, and absorption near the edge was often only half the measured."}, "notes": ["Local fields, which are strong in a molecule or a molecular ion, would lower the index most along its bonds, and can halve the birefringence, though they hardly changed a carbonate's.", "Coordinates of k are in the reciprocal axes of the conventional cell.", "The remaining notes are on the crystal's structure and ground state.", "The gap in r²SCAN+rVV10 is typically 20 to 30% too narrow, by our tests."], "values": {"refractive_index_at_long_wavelengths": 1.75, "electronic_permittivity": 3.05, "refractive_index_at_589_nm": 1.79, "refractive_index_at_589_nm_by_polarisation": {"at 39° from c": 1.44, "at 32° from a": 1.91, "along b": 1.98}, "birefringence_at_long_wavelengths": 0.474, "birefringence_at_589_nm": 0.542, "abbe_number": 20, "onset_of_direct_absorption_at_1_per_μm_eV": 4.38, "onset_above_band_gap_eV": 0.07, "onset_of_direct_absorption_at_10_per_μm_eV": 4.4, "direct_absorption_at_589_nm_per_μm": 0, "efficiency_of_an_ideal_solar_cell_0.5_μm_thick_by_direct_absorption_percent": 0.0}, "structure": {"cell": {"a": 6.187, "b": 18.073, "c": 7.691, "beta": 97.17}, "sites": [["K", "4e", 0.1898, 0.0024, 0.2016], ["C", "4e", 0.1032, 0.1769, 0.4214], ["C", "4e", 0.3558, 0.2347, 0.7939], ["O", "4e", 0.0933, 0.6076, 0.459], ["O", "4e", 0.2778, 0.0522, 0.8688], ["O", "4e", 0.4969, 0.6055, 0.7857], ["N", "4e", 0.0321, 0.7238, 0.0154], ["N", "4e", 0.0628, 0.1057, 0.456], ["N", "4e", 0.105, 0.6076, 0.9551], ["N", "4e", 0.1573, 0.6773, 0.94], ["N", "4e", 0.2615, 0.1731, 0.8465], ["N", "4e", 0.2741, 0.1972, 0.3309], ["N", "4e", 0.3536, 0.1087, 0.8075], ["N", "4e", 0.3995, 0.1436, 0.27], ["N", "4e", 0.4527, 0.6773, 0.3006], ["N", "4e", 0.4714, 0.7486, 0.7904], ["H", "4e", 0.0162, 0.6465, 0.5129], ["H", "4e", 0.2125, 0.6319, 0.4105], ["H", "4e", 0.2875, 0.6968, 0.8736]], "relaxed_in": "r²SCAN+rVV10", "starting_structure": "a measured one from the Crystallography Open Database"}, "ground_state": {"method": "r²SCAN+rVV10", "program": "dft", "energy_above_hull_meV_per_atom": 454, "magnetic_order": "none"}, "notes_on_the_results": {"notes": ["Every transition is moved up by 0.89 eV, which makes the least direct gap 4.38 eV, as in HSE06. The band gap in HSE06 is 4.31 eV, and without phonons nothing is absorbed between the two.", "The transition across r²SCAN+rVV10's least direct gap, at a point near k = (0.39, 0, −0.11), is weak: its Kane energy 2|p|²/m is 0.76 eV, as a mean over polarisations. Several states lie at each end, and the Kane energy is summed over those at one end. The first transition at that point whose mean Kane energy is 1 eV or more lies 0.19 eV higher. But absorption is strong just above that gap, so the transition across the least direct gap doesn't describe the edge.", "Some polarisation reaches 1 per μm at 4.38 eV, and at 5.15 eV all of them do, a spread of 0.76 eV. The first polarisation lies along b and the last at 46° from c, 90° apart.", "Up to 11 eV, the mean ε₂, smoothed by 0.1 eV, has 6 peaks, of which the lowest in energy and the most prominent are 6.5 at 4.5 eV, 2.9 at 5.5 eV, 1.7 at 6.5 eV and 2.8 at 8.3 eV.", "The onsets share the error of HSE06's gap. In our tests on crystals other than halides to which it gave 4 to 6 eV, HSE06 missed 14 measured band gaps by 0.4 eV on average, nearly always too narrow, and 28 edges of absorption by as much, either way."]}, "run_times": {"this_property": ["HSE06 single point with band energies (76 atoms, 9 k-points, bands at 8 k-points): 36 s on 32 vCPUs (AMD EPYC).", "r²SCAN+rVV10 single point with independent-particle optics (76 atoms, 20 k-points, 373 bands, k·p interpolation between the k-points): 73 s on 16 vCPUs (AMD EPYC).", "r²SCAN+rVV10 single point with independent-particle optics (76 atoms, 20 k-points, 1 k-point for the optics, 110 empty bands): 58 s on 16 vCPUs (AMD EPYC).", "Together these used 54 vCPU-minutes."]}}